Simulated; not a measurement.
{"step": "CH2NH2* → CHNH2* + H*", "face": "RhAl(110)", "about": "Part of a network of reactions for the thermal atomic layer deposition of RhAl on itself. The slab was cut from the crystal at rev-vdW-DF2's lattice (a = 2.990 Å), and is 6.4 Å thick, with its lowest 50% of atoms held and Al and Rh outermost. In rev-vdW-DF2 it had the lowest surface energy of 8 endings of 5 low-index faces that aren't polar, each in its smallest cell, at chemical potentials midway between those of the film's equilibria with its two neighbouring solids. In rev-vdW-DF2's tests of this slab with Cl, CO and an adatom, a finer k-mesh than the energies' moved an energy of adsorption by up to 0.04 eV (2.3%), a wider cell (where the site was the same) by 0.009 eV (0.5%), and more held layers by 0.06 eV (3.7%), where the percentages are of those energies' mean size.", "method": "Plane-wave PAW DFT in our DFT code. rev-vdW-DF2 made the structures and vibrations, from starts that learned potentials proposed, and r²SCAN+rVV10, optB88-vdW and RPBE are single points on those structures. optB88-vdW is close kin to rev-vdW-DF2, so their agreement shows little, and RPBE has no dispersion, so it binds large fragments too weakly. A star marks what is adsorbed. Each fragment is alone in its cell on a clean face, where a film that grows is crowded and rough. Energies are electronic, with no zero-point energy unless they say so. The slab is Al32Rh32, with its lowest 32 atoms held, in a cell of 1.01 nm² by 22.5 Å, with a dipole correction. Its k-mesh is 2×2 shifted for structures and 3×3 for energies, which are extrapolated from a Gaussian smearing of 0.2 eV. Each energy had a search for lower electronic states. rev-vdW-DF2's also tested for a magnet, and the other methods have spin only where it found one. Wavenumbers are with the slab held still, so by the reduced mass the stretch of a bond to one of its atoms is too low, by up to about half where that atom is much the lighter. Reactants and products are each at their lowest found, and apart, from runs that aren't among those timed here. Atoms count as bonded within 1.22 times the sum of their covalent radii plus 0.1 Å, and hollows of different stacking aren't told apart.", "search": "The learned potential PET-MAD began 18 scans and 40 guesses with the bonds half made, and refined the lowest, which it also tried at 24 other places. Another learned potential climbed from 32 copies of the lowest tops. DFT tried 2 of the lowest paths, and a lower one may exist. Moves between sites and conformers are taken to be faster than the step. One calculator jumped between all these structures, which is the likely cause of any warning on its trajectory's energy.", "known_errors": ["Against 15 barriers of small molecules on Ru, Rh, Ir and NiAl, derived from measurements (three are those of functionals that match molecular beams, one of them RPBE), the mean absolute error was 0.41 eV (46% of the mean size) in rev-vdW-DF2, 0.50 (55%) in r²SCAN+rVV10, 0.35 (39%) in optB88-vdW and 0.16 (18%) in RPBE. On average rev-vdW-DF2 put the 7 from the gas 0.56 eV (77%) too low, the 5 splittings on the surface 0.29 eV (31%) too low and the 3 recombinations 0.28 eV (22%) too high. In rev-vdW-DF2, 29 differences between them of over 0.2 eV (0.87 on average) were 58% off, and 86% had the right sign. So rev-vdW-DF2 missed our pass mark (0.2 eV and 25%, with differences under 50% off and 85% right in sign). RPBE met it. Trends between faces are barely tested. No measured case had a halogen, a precursor or a large ligand, or was on Mo or a silicide.", "A random 162 steps were searched again on PET-MAD alone, about three times as hard and from another seed. In rev-vdW-DF2 its top was over 0.1 eV lower (about 14% of a typical barrier) in 24, and that much higher in 11. Only 10 of the lower ones were converged saddles that lead to the products, and those were at most 0.5 eV lower.", "As a test of the program alone, VASP made r²SCAN+rVV10 single points on the same structures for 1099 steps of smaller fragments without spin. Its barriers differed from our DFT code's by a mean 0.004 eV (0.6% of their mean size), and by at most 0.03."], "outcome": "The top is a saddle that was converged on DFT's forces, with a negative curvature along its mode. DFT relaxations from its two sides gave the structures before and after it. Those could stop at 0.05 eV/Å, so either may be a shelf and no true minimum.", "top_above_the_reactants_eV": {"rev-vdW-DF2": 0.6, "r²SCAN+rVV10": 0.57, "optB88-vdW": 0.72, "RPBE": 0.72, "range": "0.15 eV, 23% of their mean size (0.15 eV without RPBE)"}, "reaction_energy_eV": {"rev-vdW-DF2": 0.05, "r²SCAN+rVV10": 0.0, "optB88-vdW": 0.14, "RPBE": 0.01, "range": "0.14 eV, of values near zero (0.14 eV without RPBE)", "signs": "too near zero to tell"}, "rates": {"about": "By transition-state theory, at kT/h over the highest in free energy of the top and the two sides, with no tunnelling, diffusion or count of equivalent paths. Where two fragments meet, a constant is per site, and is to be multiplied by both coverages. The adsorbate's atoms vibrate harmonically on a rigid slab, with imaginary modes and those under 50 cm⁻¹ raised to that, which understates the entropy of what is loosely bound.", "°C": [200, 300, 400], "forward": {"rev-vdW-DF2_zero_point_change_to_the_top_eV": -0.15, "rev-vdW-DF2_prefactor_over_the_top_at_300_°C_per_s": "2.5e+12", "log10_rate_constant_per_s": {"rev-vdW-DF2": [7.5, 8.4, 9.1], "r²SCAN+rVV10": [7.9, 8.7, 9.3], "optB88-vdW": [6.3, 7.4, 8.2], "RPBE": [6.3, 7.4, 8.2], "range": [1.6, 1.3, 1.1], "range_without_RPBE": [1.6, 1.3, 1.1]}}, "backward": {"rev-vdW-DF2_zero_point_change_to_the_top_eV": 0.01, "rev-vdW-DF2_prefactor_over_the_top_at_300_°C_per_s": "8.9e+11", "log10_rate_constant_per_s": {"rev-vdW-DF2": [5.9, 7.0, 7.7], "r²SCAN+rVV10": [5.7, 6.8, 7.6], "optB88-vdW": [5.6, 6.7, 7.5], "RPBE": [4.3, 5.6, 6.6], "range": [1.6, 1.4, 1.1], "range_without_RPBE": [0.3, 0.3, 0.2]}}}, "in_rev-vdW-DF2": {"apart": {"CH2NH2*": "C to 1 Rh; N to 1 Al", "CHNH2*": "C to 1 Rh", "H*": "H to 1 Al and 2 Rh"}, "along_the_path": {"before": {"eV_against_the_top_on_the_structures_mesh": -0.67, "parting_C1–H3_Å": 1.09, "bonded": "C to 1 Rh; N to 1 Al"}, "top": {"eV_against_the_top_on_the_structures_mesh": 0.0, "parting_C1–H3_Å": 1.66, "bonded": "C to 1 Al and 2 Rh; H to 1 Rh; N to 1 Al"}, "after": {"eV_against_the_top_on_the_structures_mesh": -0.42, "parting_C1–H3_Å": 3.02, "bonded": "C to 1 Al and 2 Rh; H to 2 Rh; N to 1 Al"}}, "at_the_top": {"bonds_to_the_slab_Å": {"C1–Rh(s)": [2.11, 2.18], "C1–Al(s)": [2.5], "H3–Rh(s)": [1.63], "N4–Al(s)": [2.02]}, "own_bonds_Å": {"C1–H2": 1.1, "C1–N4": 1.5, "N4–H5": 1.03, "N4–H6": 1.03}, "bader_charge_e": -0.47, "bader_charges_e": {"C1": -0.03, "H2": 0.04, "H3": -0.05, "N4": -1.18, "H5": 0.38, "H6": 0.37}, "work_function_eV": {"clean": 5.05, "with_it": 4.2}, "d_band_centre_of_the_bonded_atoms_when_clean_eV": -1.61, "largest_move_of_a_slab_atom_Å": 0.21, "wavenumbers_cm-1": "756i 186 205 321 382 490 526 620 889 929 987 1096 1241 1534 1858 2984 3276 3366", "structure_Å": "C1 0.00 0.00 1.55; H2 -0.64 0.28 2.39; H3 0.68 1.51 1.63; N4 1.18 -0.79 2.01; H5 0.89 -1.64 2.53; H6 1.84 -0.26 2.59; Al(s) 1.68 -1.12 0.09; Rh(s) 0.61 1.41 0.01; Rh(s) -1.00 -0.88 -0.08"}}, "run_times": ["a search for a fragment's poses with the learned potential PET-MAD (70 atoms): 101 s on 16 vCPUs (AMD EPYC).", "a search for a step's saddles with the learned potential PET-MAD (70 atoms): 520 s on 16 vCPUs (AMD EPYC).", "rev-vdW-DF2 search for a saddle and its ends in our DFT code, with the learned potential PET-MAD choosing the steps (70 atoms): 326 s on 16 vCPUs (AMD EPYC).", "rev-vdW-DF2 relaxation of a slab in our DFT code (64 atoms): 21 s on 16 vCPUs (AMD EPYC).", "rev-vdW-DF2 single point on a slab in our DFT code, with a search for lower electronic states, 3 runs (64 to 70 atoms): 12 to 225 s each on 16 vCPUs (AMD EPYC, Intel Xeon).", "r²SCAN+rVV10 single point on a slab in our DFT code, with a search for lower electronic states, 2 runs (64 to 70 atoms): 55 to 169 s each on 16 vCPUs (AMD EPYC, Intel Xeon).", "optB88-vdW single point on a slab in our DFT code, with a search for lower electronic states, 2 runs (64 to 70 atoms): 19 to 70 s each on 16 vCPUs (AMD EPYC, Intel Xeon).", "RPBE single point on a slab in our DFT code, with a search for lower electronic states, 2 runs (64 to 70 atoms): 16 to 24 s each on 16 vCPUs (AMD EPYC).", "searches for saddles and their ends with a learned potential, and not DFT (70 atoms): 13 s on one shared H100.", "rev-vdW-DF2 force constants of an adsorbate by finite differences in our DFT code (70 atoms): 437 s on 16 vCPUs (Intel Xeon)."]}